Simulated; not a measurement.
{"film": "amorphous InGaZnO₄ of low density (5.53 g/cm³)", "defect": "none", "method": "Plane-wave PAW DFT in VASP 6.6.1, with the potentials In_d, Ga_d_GW, Zn, O and H, at 450 eV, in a periodic amorphous cell of about 72 metal atoms, made self-consistent at the one k-point (¼, ¼, ¼). Each run begins with a rough one in PBEsol, which in a charged cell gives a BRMIX warning, as it starts from neutral atoms. Every run is a single point at a structure that r²SCAN relaxed in our DFT code, in a cell that a learned potential had quenched. r²SCAN and LAK are meta-GGAs, and HSE06 is a screened hybrid. A shift is a core electron's binding energy, as XPS sees it, less its element's mean in the perfect cell. An initial-state shift has no hole, and is that of the depth of r²SCAN's 1s level, for the metals too. A shift with the hole comes from the cost in total energy of taking an electron from one atom's O 1s, In 3d, Ga 2p or Zn 2p shell and out of the cell, while the valence electrons relax, without spin, and the atoms and the other core electrons are held. That cost less the 1s level's depth is set against its mean over eight O, or two atoms of that metal, drawn at random from the perfect cell, and the difference is added to the initial-state shift. So a cell's drawn atoms of one element have the same mean shift in every method, and the methods' agreement on the metals is partly by construction. The crystals were relaxed in r²SCAN in VASP, and then run likewise. In, Ga and Zn count as bonded to O within 2.65, 2.35 and 2.5 Å, and to H within 2.45, 2.2 and 2.25, and H to O within 1.3.", "film's_making": "The film is modelled by 8 cubic, periodic and stoichiometric cells of 168 atoms, with no surface and no hydrogen of their own. A learned potential cooled each from a melt, at 10 K/ps from 1,900 to 700 K, in a swollen box that it then released, which left it less dense, with wider voids. r²SCAN relaxed the cells to zero pressure, though a cube keeps a shear stress of about 1 GPa, and aged them: it put a vacancy (neutral, and +2) or a proton at each O, or a hydride beside each metal atom, relaxed, undid that and relaxed again, and kept any form that was over 0.04 eV lower with no O–O or metal–metal bond. A wider search can still find lower ones. A sputtered or ALD film isn't made so, and its structure may differ.", "known_errors": "An initial-state shift can have the wrong sign beside a defect: in our first 450 or so defects, r²SCAN's hole added 0.4 to 1.0 eV at a hydroxyl, and took 0.3 to 1.0 eV from a metal with trapped electrons, 0.2 ± 0.1 from a hydride's metal and 0.1 ± 0.2 from an O beside a vacancy. Beside a charged defect that was alone, with no free carriers, the shifts would be roughly 0.2 eV higher for each positive charge and lower for each negative one, which can be 100% of them, and that isn't added. The few drawn atoms leave the zero of the shifts with a hole unsure by about 0.04 eV, or 8% of a shift of 0.5 eV. In five defects' cells, a cutoff of 600 eV or four k-points moved r²SCAN's shifts by at most 0.01 eV, or 2% of their mean size. Between gases, such shifts were within about 5% of those of PySCF with all electrons, though each metal had only two or three gases. No larger cell was tried, and no second code has repeated a film.", "lab_check": "Against hydroxyls' measured O 1s shifts in eight crystalline hydroxides and oxyhydroxides, r²SCAN's were 14% (0.16 eV) off on average, mostly too small, which passes our bar of 25%. LAK's and HSE06's were 12% off. In amorphous InGaZnO₄, ZnGa₂O₄ and ZnAl₂O₄, seven separations of O 1s from a metal's line, less the same in that metal's own oxide, were 92% (0.23 eV) off in r²SCAN, which misses that bar, though the sources themselves scatter by 0.1 to 0.3 eV. The shifts of metal–metal bonds in GaSe and InSe had the right sign and were 33% too small, but are too few for a test. No shift at a vacancy or a hydride was checked.", "series": "XPS shifts: perfect cells of amorphous InGaZnO₄ of low density (5.53 g/cm³)", "cell": {"name": "cell 5", "atoms": "In24 Ga24 Zn24 O96", "side_Å": 13.09, "film's_density_g/cm³": 5.53}, "atoms": [{"line": "In 3d of atom 3", "neighbours": "O at 2.01, 2.01, 2.03, 2.23 and 2.27 Å; nearest metal In at 3.08 Å", "initial-state_shift_in_r²SCAN_eV": -0.17, "shift_with_the_hole_eV": {"r²SCAN": -0.13, "LAK": -0.14, "HSE06": -0.11}}, {"line": "In 3d of atom 5", "neighbours": "O at 2.08, 2.10, 2.19, 2.20, 2.21 and 2.56 Å; nearest metal In at 3.26 Å", "initial-state_shift_in_r²SCAN_eV": -0.39, "shift_with_the_hole_eV": {"r²SCAN": -0.44, "LAK": -0.42, "HSE06": -0.45}}, {"line": "Ga 2p of atom 41", "neighbours": "O at 1.79, 1.80, 1.89 and 1.93 Å; nearest metal In at 3.04 Å", "initial-state_shift_in_r²SCAN_eV": 0.54, "shift_with_the_hole_eV": {"r²SCAN": 0.5, "LAK": 0.52, "HSE06": 0.5}}, {"line": "Ga 2p of atom 42", "neighbours": "O at 1.76, 1.88, 1.88 and 1.90 Å; nearest metal Ga at 2.97 Å", "initial-state_shift_in_r²SCAN_eV": -0.21, "shift_with_the_hole_eV": {"r²SCAN": -0.16, "LAK": -0.18, "HSE06": -0.17}}, {"line": "Zn 2p of atom 64", "neighbours": "O at 1.93, 1.94, 1.94 and 2.05 Å; nearest metal Zn at 3.06 Å", "initial-state_shift_in_r²SCAN_eV": -0.21, "shift_with_the_hole_eV": {"r²SCAN": -0.25, "LAK": -0.26, "HSE06": -0.25}}, {"line": "Zn 2p of atom 68", "neighbours": "O at 1.90, 1.99, 2.02, 2.21 and 2.36 Å; nearest metal Ga at 2.78 Å", "initial-state_shift_in_r²SCAN_eV": 0.05, "shift_with_the_hole_eV": {"r²SCAN": 0.09, "LAK": 0.11, "HSE06": 0.1}}, {"line": "O 1s of atom 83", "neighbours_(and_how_many_O_each_metal_has)": "Ga at 1.83 Å (4 O), Ga at 1.89 Å (4 O), In at 2.20 Å (6 O)", "initial-state_shift_in_r²SCAN_eV": 0.02, "shift_with_the_hole_eV": {"r²SCAN": 0.09, "LAK": 0.1, "HSE06": 0.1}}, {"line": "O 1s of atom 94", "neighbours_(and_how_many_O_each_metal_has)": "Ga at 1.76 Å (4 O), Ga at 1.79 Å (4 O)", "initial-state_shift_in_r²SCAN_eV": -0.94, "shift_with_the_hole_eV": {"r²SCAN": -0.67, "LAK": -0.66, "HSE06": -0.69}}, {"line": "O 1s of atom 108", "neighbours_(and_how_many_O_each_metal_has)": "Ga at 1.85 Å (5 O), Ga at 1.87 Å (4 O), In at 2.19 Å (5 O)", "initial-state_shift_in_r²SCAN_eV": -0.22, "shift_with_the_hole_eV": {"r²SCAN": -0.19, "LAK": -0.18, "HSE06": -0.18}}, {"line": "O 1s of atom 110", "neighbours_(and_how_many_O_each_metal_has)": "Ga at 1.90 Å (4 O), Ga at 1.94 Å (5 O), Zn at 2.12 Å (5 O), In at 2.17 Å (6 O)", "initial-state_shift_in_r²SCAN_eV": 0.15, "shift_with_the_hole_eV": {"r²SCAN": 0.09, "LAK": 0.07, "HSE06": 0.11}}, {"line": "O 1s of atom 123", "neighbours_(and_how_many_O_each_metal_has)": "Ga at 1.81 Å (4 O), Ga at 1.83 Å (4 O), In at 2.18 Å (6 O)", "initial-state_shift_in_r²SCAN_eV": -0.31, "shift_with_the_hole_eV": {"r²SCAN": -0.14, "LAK": -0.14, "HSE06": -0.13}}, {"line": "O 1s of atom 127", "neighbours_(and_how_many_O_each_metal_has)": "Ga at 1.84 Å (4 O), Zn at 2.05 Å (4 O), Zn at 2.14 Å (4 O), Zn at 2.21 Å (5 O)", "initial-state_shift_in_r²SCAN_eV": 0.14, "shift_with_the_hole_eV": {"r²SCAN": -0.05, "LAK": -0.05, "HSE06": -0.05}}, {"line": "O 1s of atom 135", "neighbours_(and_how_many_O_each_metal_has)": "Ga at 1.86 Å (4 O), Zn at 1.88 Å (4 O), Zn at 1.98 Å (4 O)", "initial-state_shift_in_r²SCAN_eV": -0.12, "shift_with_the_hole_eV": {"r²SCAN": -0.15, "LAK": -0.16, "HSE06": -0.19}}, {"line": "O 1s of atom 166", "neighbours_(and_how_many_O_each_metal_has)": "Ga at 1.91 Å (5 O), Zn at 2.01 Å (4 O), Zn at 2.03 Å (4 O), Zn at 2.19 Å (5 O)", "initial-state_shift_in_r²SCAN_eV": 0.36, "shift_with_the_hole_eV": {"r²SCAN": 0.1, "LAK": 0.09, "HSE06": 0.11}}], "initial-state_shifts_of_all_its_atoms_in_r²SCAN_eV": {"In": {"atoms": 24, "standard_deviation": 0.3, "least": -0.39, "most": 0.78, "mean_by_neighbours,_where_three_or_more_have_them": {"the 12 with 5 O": 0.14, "the 11 with 6 O": -0.19}}, "Ga": {"atoms": 24, "standard_deviation": 0.27, "least": -0.54, "most": 0.54, "mean_by_neighbours,_where_three_or_more_have_them": {"the 21 with 4 O": 0.0, "the 3 with 5 O": -0.01}}, "Zn": {"atoms": 24, "standard_deviation": 0.34, "least": -0.72, "most": 1.1, "mean_by_neighbours,_where_three_or_more_have_them": {"the 16 with 4 O": 0.02, "the 6 with 5 O": -0.12}}, "O": {"atoms": 96, "standard_deviation": 0.41, "least": -0.94, "most": 0.98, "mean_by_neighbours,_where_three_or_more_have_them": {"the 7 with Ga2Zn": 0.15, "the 6 with GaZn2": 0.1, "the 7 with GaZn3": -0.13, "the 10 with In2Ga": -0.06, "the 9 with In2GaZn": 0.31, "the 4 with In2Zn": -0.45, "the 4 with In2Zn2": -0.18, "the 5 with In3Zn": -0.07, "the 4 with In4": -0.22, "the 11 with InGa2": 0.04, "the 4 with InGa2Zn": 0.57, "the 8 with InGaZn": -0.06, "the 4 with InGaZn2": 0.19, "the 3 with InZn3": 0.11}}}, "mean_binding_energy_of_O_1s_less_a_metal_line's,_less_the_same_in_its_crystalline_oxide_eV": {"In 3d, against In₂O₃": {"r²SCAN": 0.26, "LAK": 0.29, "HSE06": 0.23}, "Ga 2p, against β-Ga₂O₃": {"r²SCAN": -0.21, "LAK": -0.18, "HSE06": -0.23}, "Zn 2p, against ZnO": {"r²SCAN": -0.26, "LAK": -0.24, "HSE06": -0.22}}, "mean_seconds_for_one_hole_on_16_vCPUs,_with_the_last_two_starting_from_r²SCAN's_orbitals": {"the start in PBEsol": 233, "r²SCAN": 410, "LAK": 471, "HSE06": 2681}, "run_times": ["r²SCAN ground state, with core levels and field gradients, in VASP (168 atoms): 653 s on 16 vCPUs (Intel Xeon).", "single points with a core hole in r²SCAN, then LAK, then HSE06, in VASP, 14 runs (168 atoms): 3,529 to 4,410 s each on 16 vCPUs (AMD EPYC, Intel Xeon).", "LAK ground state, with core levels and field gradients, in VASP (168 atoms): 580 s on 16 vCPUs (Intel Xeon).", "HSE06 ground state, with core levels and field gradients, in VASP (168 atoms): 2,990 s on 16 vCPUs (Intel Xeon)."]}